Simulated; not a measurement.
{"formula": "Ag3RuF8", "space_group": "C222", "property": "phonon spectrum", "method": {"name": "harmonic phonons by finite displacements in r²SCAN", "program": "Our DFT code for the forces and phonopy 4.13 for the interpolation, with our own scripts for the force constants and sums", "known_error": "In our tests of r²SCAN, 11 of 136 crystals with a measured structure had an imaginary mode, and in 7 crystals whose lowest mode was at 20i to 73i cm⁻¹, VASP's lay within 9 cm⁻¹ of it."}, "notes": ["The force constants are from frozen waves at 6 distinct wavevectors, on a superlattice that is at least 11 Å across.", "The k-mesh stands for a supercell 42 Å across, and not the 48 or more that we aim at in a metal, to keep within our limits on one calculation's memory and time. The softest waves were calculated again with more k-points.", "The electrons are smeared by 0.15 eV, which weakens any anomaly that comes from the Fermi surface.", "The zone's boundary is listed only where a wave doubles the cell.", "The k-points can move a metal's low modes far: in our tests a denser mesh raised one by half in one metal, and made a large imaginary one real in another.", "The spectrum is that of this magnetic state, and weak moments that the real metal lacks could hide an instability.", "The dispersion's lines are in the reciprocal axes of the conventional cell, and run from Γ up to the wave that doubles the primitive cell. A point with * is interpolated, which is least sure for the lowest branches, and can make a real mode imaginary.", "A negative frequency is an imaginary one.", "Wavevectors q are in the reciprocal axes of the conventional cell. After ≡ comes the shortest equivalent one.", "The remaining notes are on the crystal's structure and ground state.", "Without a U, r²SCAN can turn an insulating oxide or halide with moments into a metal.", "r²SCAN can give a metal moments that are too large, or that the real one lacks, and can choose the wrong order."], "caution": "Some of these results are doubtful; see the notes after them.", "values": {"has_imaginary_modes": true, "most_imaginary_frequency_cm-1": -20, "most_imaginary_at": "q = (1, 0, 0) ≡ (0, 1, 0)", "highest_frequency_cm-1": 620, "optical_frequencies_at_gamma_cm-1": [8, 36, 38, 55, 57, 70, 74, 76, 85, 88, 124, 129, 133, 136, 179, 194, 196, 213, 218, 257, 260, 263, 277, 286, 303, 319, 395, 487, 510, 552, 560, 591, 613], "frequencies_at_zone_boundary_cm-1": {"q = (1, 0, 0) ≡ (0, 1, 0)": [-20, 23, 24, 33, 40, 43, 43, 58, 63, 64, 75, 81, 89, 110, 131, 132, 140, 183, 195, 202, 213, 218, 231, 259, 276, 279, 282, 308, 317, 400, 485, 526, 539, 590, 593, 610], "q = (0, 0, 1/2)": [-7, 20, 21, 32, 35, 49, 60, 63, 75, 76, 83, 92, 103, 116, 127, 128, 130, 186, 192, 216, 227, 245, 256, 258, 267, 271, 287, 301, 321, 396, 504, 512, 560, 560, 590, 618], "q = (1/2, 1/2, 1/2)": [-6, 21, 26, 34, 46, 49, 54, 60, 69, 78, 90, 98, 113, 113, 126, 128, 136, 187, 198, 213, 224, 238, 246, 256, 272, 280, 290, 301, 311, 400, 501, 529, 540, 574, 599, 615], "q = (1/2, 1/2, 0)": [13, 21, 27, 33, 38, 41, 53, 62, 63, 69, 85, 102, 105, 112, 112, 133, 139, 179, 194, 200, 217, 226, 253, 257, 275, 279, 287, 294, 302, 399, 479, 528, 533, 574, 596, 620], "q = (1, 0, 1/2) ≡ (0, 1, 1/2)": [18, 21, 27, 28, 34, 48, 48, 58, 69, 75, 78, 86, 112, 115, 125, 130, 134, 185, 199, 210, 231, 244, 247, 257, 272, 278, 282, 296, 318, 401, 502, 524, 548, 591, 596, 614]}, "dispersion_cm-1": {"(ζ, 0, 0)": {"ζ = 0": [0, 0, 0, 8, 36, 38, 55, 57, 70, 74, 75, 85, 88, 124, 129, 133, 136, 179, 194, 196, 213, 218, 257, 260, 263, 277, 286, 303, 319, 395, 487, 510, 552, 560, 591, 613], "ζ = 1/2*": [-19, 24, 31, 31, 35, 48, 50, 58, 61, 71, 86, 104, 105, 108, 122, 123, 142, 179, 195, 200, 216, 226, 254, 257, 270, 282, 290, 292, 302, 399, 479, 528, 533, 576, 596, 618], "ζ = 1": [-20, 23, 24, 33, 40, 43, 43, 58, 63, 64, 75, 81, 89, 110, 131, 132, 140, 183, 195, 202, 213, 218, 231, 259, 276, 279, 282, 308, 317, 400, 485, 526, 539, 590, 593, 610]}, "(0, ζ, 0)": {"ζ = 0": [0, 0, 0, 8, 36, 38, 55, 57, 70, 74, 75, 85, 88, 124, 129, 133, 136, 179, 194, 196, 213, 218, 257, 260, 263, 277, 286, 303, 319, 395, 487, 510, 552, 560, 591, 613], "ζ = 1/2*": [-15, 14, 17, 33, 38, 44, 47, 58, 61, 65, 73, 88, 89, 123, 125, 135, 136, 181, 196, 198, 214, 216, 242, 259, 273, 277, 284, 306, 318, 397, 485, 519, 543, 578, 592, 612], "ζ = 1": [-20, 23, 24, 33, 40, 43, 43, 58, 63, 64, 75, 81, 89, 110, 131, 132, 140, 183, 195, 202, 213, 218, 231, 259, 276, 279, 282, 308, 317, 400, 485, 526, 539, 590, 593, 610]}, "(0, 0, ζ)": {"ζ = 0": [0, 0, 0, 8, 36, 38, 55, 57, 70, 74, 75, 85, 88, 124, 129, 133, 136, 179, 194, 196, 213, 218, 257, 260, 263, 277, 286, 303, 319, 395, 487, 510, 552, 560, 591, 613], "ζ = 1/4*": [3, 11, 19, 30, 38, 41, 52, 59, 73, 75, 77, 87, 103, 115, 128, 130, 132, 185, 194, 213, 220, 223, 258, 260, 261, 281, 282, 302, 320, 395, 496, 511, 556, 560, 590, 616], "ζ = 1/2": [-7, 20, 21, 32, 35, 49, 60, 63, 75, 76, 83, 92, 103, 116, 127, 128, 130, 186, 192, 216, 227, 245, 256, 258, 267, 271, 287, 301, 321, 396, 504, 512, 560, 560, 590, 618]}}, "density_of_states": {"bin_width_cm-1": 40, "percent_of_modes": [12, 16, 10, 8, 6, 8, 11, 9, 0, 2, 1, 0, 3, 5, 4, 4], "percent_imaginary": 1.0}, "mean_frequency_cm-1": null, "zero_point_energy_meV_per_atom": null, "vibrational_entropy_J_per_K_mol_atoms": null, "isochoric_heat_capacity_J_per_K_mol_atoms": null}, "structure": {"cell": {"a": 5.62, "b": 10.863, "c": 7.105}, "sites": [["Ag", "2a", 0, 0, 0], ["Ag", "4k", 0.25, 0.25, 0.7648], ["Ru", "2d", 0, 0, 0.5], ["F", "4g", 0, 0.1938, 0], ["F", "4h", 0, 0.1752, 0.5], ["F", "8l", 0.2317, 0.0069, 0.6939]], "relaxed_in": "r²SCAN", "starting_structure": "a calculated one from the Alexandria database"}, "ground_state": {"method": "r²SCAN", "program": "our DFT code", "energy_above_hull_meV_per_atom": 80, "magnetic_order": "antiferromagnetic"}, "notes_on_the_results": {"notes": ["There are imaginary modes at 3 of the 6 wavevectors that were calculated. The lowest calculated mode is 20i cm⁻¹ at the zone-boundary point q = (1, 0, 0) ≡ (0, 1, 0). It has 70% of its kinetic energy on Ag and 29% on F. So in r²SCAN the crystal would distort at 0 K, but that functional can invent such a mode in a magnetic metal. In our test it gave a stable ferromagnet (hcp Co) a mode of about 250i cm⁻¹ in two codes, where PBEsol has a real one at 266 cm⁻¹.", "The sums over the modes don't count as values, since they need every mode to be real. With every imaginary mode, which is 1.0% of all, taken as a real one of the same size, the sums over the zone give a mean frequency of 221 cm⁻¹, a zero-point energy of 41.0 meV per atom, and at 298 K an entropy of 36.0 and a heat capacity of 21.9 J/(K·mol of atoms). The lowest gap in the spectrum runs from 142 to 179 cm⁻¹.", "It's calculated as a metal, without LO–TO splitting, so if the real crystal has a gap, the top of each band of modes may be too low.", "The forces are those of its calculated antiferromagnetic order at 0 K.", "The remaining notes are on the crystal's structure and ground state.", "The ground state leaves out spin–orbit coupling, which is strong on Ru, and can change or remove the moments, and with them the order and any gap."]}, "run_times": {"this_property": ["Our DFT code, r²SCAN single point, 104 runs (spin-polarised): from 69 s (24 atoms, 128 k-points) to 5.7 min (24 atoms, 336 k-points) on 16 vCPUs (AMD EPYC), summing to 6.2 h.", "Our DFT code, r²SCAN single point, 48 runs (48 atoms, 168 k-points, spin-polarised): 3.7 to 7.9 min each on 32 vCPUs (AMD EPYC), summing to 4.8 h.", "phonopy, phonon spectrum and thermal properties from given force constants (12 atoms): 2 s on 4 vCPUs (AMD EPYC).", "phonopy, phonon density of states from given force constants (12 atoms): 2 s on 4 vCPUs (AMD EPYC).", "phonopy, phonon dispersion from given force constants (12 atoms): 2 s on 4 vCPUs (AMD EPYC).", "Together these used 252 vCPU-hours."]}}